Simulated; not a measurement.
{"formula": "RhPt5", "space_group": "P4/mmm", "property": "relaxed structure and formation energy", "method": {"name": "r²SCAN", "program": "dft", "known_error": "On alloys and other crystals with few anions or none in our tests, it missed measured formation enthalpies by 0.05 eV per atom and volumes by 1.5% on average. Its competing phases and elements may have used one too. Put on one zero, their energies agreed within 0.13 meV per atom in nine of ten, but about one magnetic run in fifty ended in another state."}, "notes": ["A learned potential took the relaxation's first steps, and DFT finished it. No distortion of lower symmetry was looked for, except any that an order of spins or orbitals brings, so the crystal may be unstable against one.", "The values with spin–orbit coupling rest on a further run, with no atom moved and the spins started along c. All the others leave it out.", "The hull is built from a list of measured and predicted phases of these elements, in the same method. Most of those were relaxed by a learned potential and then loosely by DFT, which in a few left the potential's cell as it was.", "In our tests the cohesive energies of 22 transition metals missed by 0.4 eV per atom on average, and a compound carries its elements' errors in proportion.", "The states at the Fermi level are averaged over about 0.1 eV.", "A label such as Pt1 counts that element's sites, in the structure's order.", "The formation energy is relative to fcc Rh and fcc Pt.", "Our list of phases has no other structure of this formula, so none was compared.", "The magnetic orders were compared without spin–orbit coupling, which is strong on Rh, and can change which is lowest.", "r²SCAN can give a metal moments that are too large, or that the real one lacks, and can choose the wrong order."], "values": {"formation_energy_eV_per_atom": -0.014, "energy_above_hull_meV_per_atom": 3, "cohesive_energy_eV_per_atom": 5.65, "band_gap_eV": 0.0, "states_at_fermi_level_per_eV_per_atom": 1.47, "unenhanced_sommerfeld_coefficient_mJ_per_K2_per_mol_of_atoms": 3.46, "density_g_per_cm3": 19.79, "volume_Å3_per_atom": 15.08, "magnetic_order": "antiferromagnetic", "kind_of_order_is_decided_in_this_method": true, "net_moment_μB_per_formula_unit": 0.0, "formation_energy_with_spin_orbit_eV_per_atom": -0.014, "band_gap_with_spin_orbit_eV": 0.0, "states_at_fermi_level_with_spin_orbit_per_eV_per_atom": 1.42, "dimensions_of_bonding": 3, "is_polar": false, "nearest_neighbours_Å": {"Rh–Pt": 2.73, "Pt–Pt": 2.76}, "neighbours": {"Rh": "8 Pt at 2.73 Å and 4 Rh at 2.76 Å [cuboctahedron]", "Pt1": "12 Pt (4 at 2.76 and 8 at 2.80 Å) [cuboctahedron]", "Pt2": "12 Pt (4 at 2.76, 4 at 2.80 and 4 at 2.81 Å) [cuboctahedron]", "Pt3": "4 Rh at 2.73 Å and 8 Pt (4 at 2.76 and 4 at 2.81 Å) [cuboctahedron]"}, "lowest_mixture_of_other_formulas": [{"formula": "RhPt4", "space_group": "I4/m", "share_of_atoms": 0.833, "formation_energy_eV_per_atom": -0.02, "structure_is_from": "Alexandria"}, {"formula": "Pt", "share_of_atoms": 0.167}], "energy_above_that_mixture_meV_per_atom": 3}, "structure": {"cell": {"a": 2.765, "c": 11.838}, "sites": [["Rh", "1a", 0, 0, 0], ["Pt", "1d", 0.5, 0.5, 0.5], ["Pt", "2g", 0, 0, 0.331], ["Pt", "2h", 0.5, 0.5, 0.161]], "relaxed_in": "r²SCAN", "before_relaxation": {"source": "a calculated one from the Alexandria database", "space_group": "P4/mmm", "cell": {"a": 2.786, "c": 11.92}, "sites": [["Rh", "1a", 0, 0, 0], ["Pt", "1d", 0.5, 0.5, 0.5], ["Pt", "2g", 0, 0, 0.3301], ["Pt", "2h", 0.5, 0.5, 0.1607]]}}, "notes_on_the_results": {"notes": ["The relaxed crystal is itself among the listed phases, one from Alexandria."]}, "run_times": {"relaxation_and_ground_state": ["The learned potential PET-MAD, first guess at the structure, which DFT may not use (6 atoms): 17 s on 4 vCPUs (AMD EPYC).", "r²SCAN single point, 7 runs: from 8 s (6 atoms, 98 k-points, spin-polarised) to 33 s (6 atoms, 1,296 k-points, spin-polarised) on 4 vCPUs (AMD EPYC), summing to 2.1 min.", "r²SCAN single point, 2 runs (spin-polarised): 23 s (12 atoms, 648 k-points) and 29 s (24 atoms, 128 k-points, light settings) on 16 vCPUs (AMD EPYC).", "r²SCAN relaxation, 4 runs (spin-polarised): from 10 s (6 atoms, 392 k-points, 5 steps) to 19 s (12 atoms, 648 k-points, 4 steps) on 16 vCPUs (AMD EPYC), summing to 58 s.", "r²SCAN single point, 5 runs (spin-polarised, light settings): from 27 s (6 atoms, 484 k-points) to 3.2 min (12 atoms, 256 k-points) on 4 vCPUs (AMD EPYC), summing to 8.0 min.", "r²SCAN single point, 6 runs (12 atoms, 256 k-points, spin-polarised, light settings): 38 to 62 s each on 16 vCPUs (AMD EPYC), summing to 5.3 min.", "r²SCAN single point with band energies (12 atoms, 648 k-points, bands at 147 k-points, spin-polarised): 39 s on 16 vCPUs (AMD EPYC).", "r²SCAN single point with density of states (12 atoms, 162 k-points, 1,296-point k-mesh for the density of states, spin-polarised): 23 s on 16 vCPUs (AMD EPYC).", "r²SCAN+SOC single point with density of states (12 atoms, 162 k-points, 1,296-point k-mesh for the density of states): 4.2 min on 16 vCPUs (AMD EPYC).", "Together these used 4.0 vCPU-hours."]}}